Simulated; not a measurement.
{"formula": "Rb3AgF6", "space_group": "P2_1/c", "property": "Bader charges", "method": {"name": "r²SCAN, with Bader's analysis of the density", "program": "our DFT code", "known_error": "In our tests on over 100 crystals, our DFT code's and VASP's mean charges of an element differed by 0.01 e in the median, and by about 0.3 e at most, in perchlorates, where our DFT code's match a calculation with all the electrons."}, "notes": ["A Bader charge is not an oxidation state: in a salt it's usually smaller, and in an alloy it also counts how the atoms share the space.", "Our own script averages the atoms' charges, and gives any maximum of the density on a bond between two like atoms of a non-metal or metalloid to those atoms.", "The remaining notes are on the crystal's structure and ground state.", "r²SCAN can choose the wrong magnetic order, or give one to a crystal that really has none."], "caution": "The crystal's structure or ground state is in some doubt; see the notes after the results.", "values": {"mean_charges_e": {"Rb": 0.91, "Ag": 1.57, "F": -0.72}, "mean_basin_volumes_Å3": {"Rb": 26.4, "Ag": 12.5, "F": 17.2}}, "structure": {"cell": {"a": 6.416, "b": 6.67, "c": 11.158, "beta": 124.8}, "sites": [["Rb", "2a", 0, 0, 0], ["Rb", "4e", 0.2653, 0.0526, 0.7498], ["Ag", "2d", 0.5, 0, 0.5], ["F", "4e", 0.1921, 0.0383, 0.2848], ["F", "4e", 0.2806, 0.6747, 0.0427], ["F", "4e", 0.3894, 0.2426, 0.0568]], "relaxed_in": "r²SCAN", "starting_structure": "a calculated one from the Alexandria database"}, "ground_state": {"method": "r²SCAN", "program": "our DFT code", "energy_above_hull_meV_per_atom": 0, "magnetic_order": "antiferromagnetic"}, "notes_on_the_results": {"notes": ["The remaining notes are on the crystal's structure and ground state.", "Without a U, the gap in r²SCAN of a compound with moments on an open d shell can be several times too narrow."]}, "run_times": {"this_property": ["Our DFT code, r²SCAN single point with Bader charges (40 atoms, 48 k-points, spin-polarised): 71 s on 16 vCPUs (Intel Xeon)."]}}